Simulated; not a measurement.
{"material": "A free film of polar orthorhombic (Pca2₁) Hf0.5Zr0.5O2 with (101) faces, 8 layers of cations thick, at its crystal's own lattice, with 2 × (H2O taken up) on each face of the cell", "series": ["A free film of polar orthorhombic (Pca2₁) Hf0.5Zr0.5O2 with (101) faces, 8 layers of cations thick, at its crystal's own lattice, with both faces ended alike. What changes is the ending.", "A free film of a compound in the phase polar orthorhombic (Pca2₁) with (101) faces, 8 layers of cations thick, at its crystal's own lattice, with 2 × (H2O taken up) on each face of the cell. What changes is the compound.", "A free film of Hf0.5Zr0.5O2 with faces that come from the fluorite cube's {110}, 8 layers of cations thick, at its crystal's own lattice, with 2 × (H2O taken up) on each face of the cell. What changes is the phase and its face.", "A free film of polar orthorhombic (Pca2₁) Hf0.5Zr0.5O2 with (101) faces, 8 layers of cations thick, at its crystal's own lattice, with n × (H2O taken up) on each face of the cell. What changes is the number n.", "A free film of polar orthorhombic (Pca2₁) Hf0.5Zr0.5O2 with (101) faces, 8 layers of cations thick, at its crystal's own lattice, with 2 × (H2O taken up) on each face of the cell. What changes is what cancels the polarisation's bound charge."], "method": "Plane-wave PAW DFT in VASP 6.6.1, with static nuclei and a 600 eV cutoff, on a neutral periodic film of Zr8Hf8O36H8 with 14 Å of vacuum and a dipole correction. It was cut from the crystal's r²SCAN+rVV10 structure (indexed on a cell of 5.248, 5.039 and 5.061 Å at 90.0°, 90.2° and 90.0°), with a face of 5.039 × 7.304 Å at 90.0°. Hf and Zr fill alternate planes, which cross the film. Energies are on a 2×1 k-mesh that is shifted off Γ. Levels are on a 2×2 one with Γ, which can miss a band's edge, and so are HSE06's energies, as differences from r²SCAN+rVV10's. One-shot HSE06 is HSE06's energy and levels on r²SCAN+rVV10's orbitals, without self-consistency. There is no vibrational energy, substrate or electrode. The learned potential PET-MAD, with an electrostatic term of ours, relaxed 1588 arrangements of a face on 2 cuts of the crystal, with the inside held, and then 76 whole films. It also relaxed 7 starts made from the forms that like films take at another thickness or strain, in a smaller cell or in a like compound, or from its own with Hf and Zr exchanged. This film comes from such a start. With steps from PET-MAD, r²SCAN+rVV10 relaxed 10 structures, and this is the lowest that keeps the phase. The others ended +0.08, +0.10, +0.14, +0.22, +0.22, +0.29, +0.41, -1.29 and -1.55 eV from it. No larger cell was searched, and no other phase unless this film or a like one fell into it. Every atom was free, with no symmetry. The other functionals' values are single points on that structure and on its crystal's. By our own marks, a film keeps its phase if at most a twentieth of its middle layers' bonds break, as few are new, and as vectors they lie within 0.35 Å of the crystal's on average. A bond that moves by over 1.2 Å counts as broken.", "known_errors": ["r²SCAN+rVV10's adsorption energies of water, with no vibrations, against 10 heats measured on oxides' powders: 39% off on average (our mark is 25%), and 10 are too large in size; the changes between them are 59% off (mark 50%), and 26 of 33 go the right way. This missed our marks.", "r²SCAN+rVV10's adsorption energies of water and ammonia, with no vibrations, against 6 from thermal desorption off single faces of TiO2 and MgO: 24% off on average (our mark is 25%), and 5 are too large in size; the changes between them are 40% off (mark 50%), and 6 of 6 go the right way. This met our marks.", "r²SCAN+rVV10's surface energies with water, against 7 measured on powders: 62% off on average (our mark is 25%), and 0 are too large in size; the changes between them are 92% off (mark 50%), and 13 of 17 go the right way. This missed our marks.", "The crystals' ionisation energies in HSE06, one-shot or self-consistent, against 9 from photoemission on oxides and GaN: 7% off on average (our mark is 10%), and 3 are too large in size; the changes between them are 71% off (mark 50%), and 24 of 27 go the right way. This missed our marks.", "A search with twice the effort, from another seed, found a lower form, by over 0.02 J/m², in 3 of 34 films with an ending or moved ions that keep their phase. The largest gain was 0.09 J/m², or 8% of their mean surface energy.", "The records give the forms so found, but a film with no such start may have missed as much.", "With hydrogen on the faces, the levels depend on which of several nearly tied arrangements is lowest. In 33 of our first 94 watered films with several forms, those within 0.1 eV of each other differed by over 0.5 eV in the vacuum's step, and by up to 1.9 eV, or 30% of an ionisation energy.", "In PBEsol, Quantum ESPRESSO's energies for each area differ from VASP's by 1.1% on average, in 82 of our bare films.", "On average over the 306 of our bare Hf0.5Zr0.5O2 films that had both, one-shot HSE06 differs from self-consistent HSE06 by 0.2% in the energy for each area, +0.05 eV (+0.6%) in the ionisation energy and +0.13 eV (+2.4%) in the gap."], "doubts": ["Some of these results are doubtful; see the notes after them."], "thickness_at_the_crystal's_density_nm": 1.45, "r²SCAN+rVV10_phase": "Of the 81 bonds that its middle has as cut, it has broken 1, and it has made 1 new. As vectors they lie 0.23 Å from the crystal's. The coordination there is 6.4. So it keeps its phase. It is only metastable, as another film that was found lies 1.55 eV a cell (97 meV per cation) lower in r²SCAN+rVV10, at the same lattice. Of the 81 bonds that that one's middle has as cut, it has broken 19, and it has made 9 new. As vectors they lie 0.73 Å from the crystal's. The coordination there is 6.7. So it has left its phase, as it was cut. Of the compound's crystals that we calculated, each turned and strained to fit, the nearest to its middle is polar orthorhombic (Pca2₁), with the atoms a root-mean-square 0.06 Å off, and the next is tetragonal (P4₂/nmc), at 0.38 Å. So it may be the same phase turned or shifted.", "energies": {"about": "The film's energy over that of its crystal and the gases, for the area of its two faces, so it's their mean. The cell takes up 4 H2O, as free molecules at 0 K.", "excess_energy_J_per_m2": {"r²SCAN+rVV10": 0.551, "r²SCAN": 0.404, "PBEsol": 0.334, "LDA": 0.258, "one-shot HSE06": 0.378, "spread_as_percent_of_the_main_value": 53}, "the_compound's_usual_phase": "monoclinic (P2₁/c)", "the_film's_energy_over_that_phase's_crystal_and_the_gases_meV_per_cation": {"r²SCAN+rVV10": 196.8, "r²SCAN": 170.6, "PBEsol": 151.0, "LDA": 117.3, "one-shot HSE06": 174.6}, "its_own_crystal's_part_of_that_meV_per_cation": {"r²SCAN+rVV10": 38.7, "r²SCAN": 54.6, "PBEsol": 55.2, "LDA": 43.3, "one-shot HSE06": 66.1}, "coverage": "5.43 × (H2O taken up) per nm²", "energy_of_the_change_from_the_bare_film_eV": {"for": "each (H2O taken up)", "r²SCAN+rVV10": -1.902, "r²SCAN": -1.777, "PBEsol": -1.721, "LDA": -2.065, "one-shot HSE06": -1.637, "methods_agree_on_the_sign": "yes"}}, "r²SCAN+rVV10_stress": {"about": "The film's stress beyond its crystal's, as the mean of its two faces. It's positive where a face would shrink, and x is along the cell's first axis.", "excess_stress_N_per_m": {"xx": -2.78, "yy": 0.88, "xy": 0.02}}, "r²SCAN+rVV10_polarisation": {"the_crystal's_bound_charge_by_formal_charges": "0.87 e on each face of the cell (38 μC/cm²), positive on the bottom", "cations'_mean_shift_against_the_anions_along_x_y_and_the_normal_A": {"in_the_crystal": [0.0, -0.211, -0.197], "in_the_film's_middle": [-0.009, -0.153, -0.054]}, "about_that_shift": "The film's is the crystal's, plus the mean change in each middle cation's offset from the centre of the 8 anions that are its nearest in the unstrained crystal.", "that_shift_in_the_middle_along_the_crystal's_as_percent_of_it": 51}, "levels_eV": {"the_top's_vacuum_over_the_bottom's": {"r²SCAN+rVV10": 2.2, "r²SCAN": 2.2, "PBEsol": 2.02, "LDA": 2.04}, "about_the_edges": "Against the vacuum beside each face. The film's own edges are its last filled and first empty levels, wherever in the film they lie. The crystal's edges are those of the bulk, placed by the mean potential at the middle layers' cations, so they leave out surface states and confinement.", "the_film's_own_edges": {"r²SCAN+rVV10": {"top": {"ionisation_energy": 6.55, "electron_affinity": 3.25}, "bottom": {"ionisation_energy": 4.35, "electron_affinity": 1.05}, "gap": 3.3}, "one-shot HSE06": {"top": {"ionisation_energy": 7.32, "electron_affinity": 2.86}, "bottom": {"ionisation_energy": 5.12, "electron_affinity": 0.66}, "gap": 4.46}}, "the_crystal's_edges": {"r²SCAN+rVV10": {"top": {"ionisation_energy": 7.19, "electron_affinity": 2.69}, "bottom": {"ionisation_energy": 4.99, "electron_affinity": 0.49}, "gap": 4.5}, "one-shot HSE06": {"top": {"ionisation_energy": 7.94, "electron_affinity": 2.22}, "bottom": {"ionisation_energy": 5.74, "electron_affinity": 0.02}, "gap": 5.72}}, "change_in_the_crystal's_ionisation_energy_from_the_bare_film_as_the_faces'_mean": {"r²SCAN+rVV10": -0.57, "one-shot HSE06": -0.57, "methods_agree_on_the_sign": "yes"}}, "r²SCAN+rVV10_structure": {"about": "Coordinations are Hoppe's effective ones, with their weighted bond lengths. An anion's charge is Bader's, with its hydrogens'. A face's anions are those down to 1.2 Å under its outer layer of cations.", "space_group_within_0.05_A": "P1", "its_cut_leaves_two_like_faces": false, "the_crystal": {"coordination": 6.8, "bond_A": 2.139, "bader_charge_e": 2.67, "anions": ["4 O on 3 cations at 2.11 Å, -1.33 e", "4 O on 4 cations at 2.18 Å, -1.34 e"]}, "layers_of_cations_from_the_top": {"coordination": [6.1, 6.1, 6.3, 6.3, 6.5, 6.6, 6.7, 6.2], "bond_A": [2.106, 2.116, 2.125, 2.123, 2.126, 2.132, 2.126, 2.111], "bader_charge_e": [2.66, 2.67, 2.68, 2.67, 2.67, 2.67, 2.66, 2.65]}, "spacings_between_them_A": [1.704, 1.914, 1.839, 1.857, 1.802, 1.908, 1.553], "their_changes_from_the_crystal's_percent": [-6.3, 5.2, 1.1, 2.1, -0.9, 4.9, -14.6], "each_face's_anions_and_any_foreign_ones_inside": {"top": ["4 O on 3 cations at 2.10 Å, -1.31 e", "2 OH on 1 cation at 2.04 Å, -0.66 e", "1 OH2 on 1 cation at 2.20 Å, -0.02 e"], "bottom": ["3 O on 3 cations at 2.12 Å, -1.31 e", "1 OH on 1 cation at 2.05 Å, -0.70 e", "1 OH on 2 cations at 2.20 Å, -0.71 e", "1 OH2 on 1 cation at 2.32 Å, +0.01 e"]}, "cell_A": [[5.039, 0.0, 0.0], [0.0, 7.304, 0.0], [0.0, 0.0, 31.9]], "fractional_positions": {"H": "0.7089 0.1616 0.7801; 0.4381 0.6527 0.7686; 0.9710 0.9936 0.7469; 0.2053 0.8352 0.7434; 0.7723 0.3818 0.2706; 0.2235 0.7733 0.2350; 0.0472 0.5999 0.2259; 0.2746 0.0739 0.2199", "O": "0.8261 0.1943 0.7576; 0.4791 0.7691 0.7559; 0.0220 0.8768 0.7329; 0.4700 0.4740 0.7063; 0.9527 0.5201 0.6955; 0.5501 0.0088 0.6905; 0.0555 0.2082 0.6649; 0.4711 0.7152 0.6452; 0.9699 0.8133 0.6428; 0.5208 0.2769 0.6373; 0.9758 0.4805 0.6028; 0.5424 0.9810 0.5885; 0.0617 0.0881 0.5828; 0.5063 0.5208 0.5770; 0.0499 0.7485 0.5471; 0.4805 0.2385 0.5297; 0.9563 0.3483 0.5233; 0.5262 0.7792 0.5220; 0.9610 0.0069 0.4888; 0.5323 0.4995 0.4722; 0.4766 0.0336 0.4659; 0.0573 0.6132 0.4653; 0.0561 0.2702 0.4318; 0.4729 0.7624 0.4147; 0.5446 0.2842 0.4093; 0.9477 0.8732 0.4079; 0.9984 0.5247 0.3663; 0.5402 0.0205 0.3571; 0.4971 0.5351 0.3571; 0.0614 0.1351 0.3505; 0.0237 0.8032 0.3148; 0.5085 0.7760 0.3005; 0.4489 0.2820 0.3004; 0.9181 0.3972 0.2897; 0.2059 0.9952 0.2413; 0.2171 0.6349 0.2371", "Zr": "0.6943 0.7331 0.7013; 0.2820 0.9992 0.6412; 0.7413 0.2643 0.5821; 0.2698 0.5240 0.5261; 0.7395 0.7822 0.4677; 0.2659 0.0400 0.4110; 0.7302 0.2889 0.3504; 0.2413 0.5598 0.3077", "Hf": "0.7280 0.2662 0.6989; 0.2360 0.4797 0.6522; 0.7569 0.7337 0.5913; 0.2664 0.9938 0.5320; 0.7424 0.2498 0.4740; 0.2784 0.5049 0.4177; 0.7358 0.7656 0.3587; 0.2870 0.0159 0.3041"}}, "notes_on_the_results": {"doubts": ["By formal charges, the crystal's polarisation and any moved ions leave over 11 μC/cm² on each face. So its energy and stress include those of the field and the changed polarisation throughout it, and aren't its faces' own.", "Any faces with which it leaves its phase are passed over, so its faces needn't be those that it has at other thicknesses.", "The bare film that its change counts from is only metastable, 0.21 J/m² over one that has left the phase, in r²SCAN+rVV10.", "No barrier towards the lower film was calculated, so this one may only rest on a shoulder on the way there."]}, "run_times": ["a crystal's r²SCAN+rVV10 relaxation in VASP, with steps from PET-MAD, 5 runs (12 to 24 atoms): 246 to 776 s each on 16 vCPUs (AMD EPYC, Intel Xeon).", "a search of the faces with the learned potential PET-MAD, 6 runs (48 to 60 atoms): 270 to 770 s each on 16 vCPUs (AMD EPYC, Intel Xeon).", "a film's r²SCAN+rVV10 relaxation in VASP, with steps from PET-MAD, 15 runs (48 to 60 atoms): 386 to 1,461 s each on 16 vCPUs (AMD EPYC, Intel Xeon).", "relaxations with the learned potential PET-MAD, 8 runs (48 to 60 atoms): 37 to 117 s each on 8 vCPUs (AMD EPYC, Intel Xeon).", "a film's single points in VASP, in r²SCAN+rVV10, r²SCAN, PBEsol and the LDA, with Bader's charges by critic2, 2 runs (48 to 60 atoms): 645 to 1,227 s each on 16 vCPUs (AMD EPYC, Intel Xeon).", "a film's one-shot HSE06 single point in VASP, after one in r²SCAN+rVV10, 2 runs (48 to 60 atoms): 612 to 1,038 s each on 16 vCPUs (AMD EPYC).", "a crystal's single points in VASP, in r²SCAN+rVV10, r²SCAN, PBEsol and the LDA, with Bader's charges by critic2 (12 atoms): 143 s on 8 vCPUs (Intel Xeon).", "a crystal's one-shot HSE06 single point in VASP, after one in r²SCAN+rVV10, 3 runs (12 atoms): 174 to 288 s each on 8 vCPUs (AMD EPYC).", "a crystal's single points in VASP, in r²SCAN+rVV10, r²SCAN, PBEsol and the LDA, with Bader's charges by critic2, 2 runs (12 atoms): 169 to 322 s each on 16 vCPUs (AMD EPYC).", "a film's HSE06 single point in VASP, after one in r²SCAN+rVV10 (48 atoms): 5,408 s on 32 vCPUs (Intel Xeon).", "a crystal's HSE06 single point in VASP, after one in r²SCAN+rVV10 (12 atoms): 976 s on 32 vCPUs (AMD EPYC).", "a molecule's r²SCAN+rVV10 relaxation in VASP, and its single points in the other functionals (3 atoms): 457 s on 16 vCPUs (AMD EPYC)."]}